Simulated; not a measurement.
{"title": "The residual resistivity of NiSi (MnP type) with O between the sites, 12.0 for each 100 of all its sites", "composition, at.%": {"Ni": 44.7, "Si": 44.7, "O": 10.7}, "the perfect crystal": "NiSi (MnP type), Pnma (62)", "series": ["The residual resistivity of NiSi (MnP type) with O between the sites", "The residual resistivity of NiSi (MnP type) with defects, about 12 for each 100 of all the crystal's sites", "The residual resistivity of conductors with O between the sites, about 12 for each 100 of all the crystal's sites"], "method": "The Kubo–Greenwood formula, summed by our own script on the levels and velocities of plane-wave PAW DFT in VASP 6.6.1, in r²SCAN, PBEsol and LDA, all on structures that PBEsol relaxed at 520 eV on 2×2×2 k-points. Each method has one self-consistent run on each cell, on 8 other inequivalent k-points, at 400 eV, with a Gaussian smearing of 0.1 eV and the PBE PAW datasets O, Si and Ni. These cells have no spin, since PBEsol, begun with parallel moments, had kept none over 0.15 μB by the end of its relaxation, though its iterations can lose weak ones. A periodic cell conducts perfectly by itself, so each one's conductivity, as a mean over directions, was summed with an added scattering rate η of 0.1 to 0.5 eV (a Lorentzian's half width), and fitted to 1/(ρ + aη) + cη. The result is the cells' mean ρ, and the extrapolation is our own. The atoms are at rest, so it leaves out phonons, as well as grain boundaries, surfaces, spin–orbit coupling and localisation beyond the cell.", "structures found by": "Three supercells of different shapes each had 96 Ni and 96 Si sites. In each, 23 O atoms were put at random, but at least 2.45 Å apart, on images of one place. That place is the lowest that the learned potential PET-MAD found for a lone one, by relaxing it from 8 holes and points between neighbours. Each cell was shaken and relaxed on PET-MAD, and PBEsol then relaxed its atoms and its cell. The disorder is frozen in, and wasn't annealed. We didn't calculate whether the crystal would hold so much, or would hold it in this form, so a real film may instead have other defects, clusters or a second phase.", "our tests": "We compared about 680 of our results with about 3 defects for each 100 sites, in PBEsol, with the dilute limit by another method and program, which they needn't match exactly. In hosts with ample carriers, about 530 defects with no spin gave a median of 0.99 times that limit, with four fifths between 0.78 and 1.22 times, and all between 0.3 and 2.5. Another 70 weak scatterers, whose limit is under 5 µΩ·cm, gave 0.8 to 2.3 times, and 34 that were run with spin 0.2 to 1.9. In semimetals and other hosts with few carriers, 46 gave 0.1 to 3.3 times. That leaves out the cases that we call unresolved and ten whose guests lay in another place, and no larger amount was compared. The functionals share these errors, so their spread is no bound on them.", "lab check": "This method narrowly passed its lab check on crystals. r²SCAN (or PBEsol, for three with moments) was off by a factor of 1.32 on average, where our limit for passing is 1.35, against the measured residual resistivities of 21 crystals with 2 to 26% of vacancies or solutes. It gave 0.6 to 1.3 times the measured value, but 3.5 times for one nitride whose perfect crystal is unstable. It put in the right order all ten pairs that differ only in amount, and whose measured values differ by over 20%. None had interstitials or exchanged atoms, and none was of NiAl, TiN, Ru, Mo, Rh or Ir.", "doubts": ["Some of these results are doubtful; see the notes after them."], "results": {"r²SCAN": {"the same from each cell alone, µΩ·cm": [169, 185, 161], "the same from η of 0.2 to 0.6 eV, µΩ·cm": 174, "the same for the perfect crystal, which should give zero, µΩ·cm": 0.9, "states at the Fermi level, per eV and atom": 0.32, "the perfect crystal's states there": 0.26}, "PBEsol": {"the same from each cell alone, µΩ·cm": [160, 177, 154], "the same from η of 0.2 to 0.6 eV, µΩ·cm": 165, "the same for the perfect crystal, which should give zero, µΩ·cm": 0.9, "states at the Fermi level, per eV and atom": 0.34, "the perfect crystal's states there": 0.27}, "LDA": {"the same from each cell alone, µΩ·cm": [158, 176, 151], "the same for the perfect crystal, which should give zero, µΩ·cm": 0.9, "states at the Fermi level, per eV and atom": 0.34, "the perfect crystal's states there": 0.27}}, "the methods' range, as % of their mean": 6, "the resistivity over the number of defects for each 100 of all the sites, µΩ·cm": {"r²SCAN": 14, "PBEsol": 14, "LDA": 14}, "each element's rough share of the states at the Fermi level within the atoms' spheres, in r²SCAN, %": {"Ni": 80, "Si": 16, "O": 4}, "the relaxed cells, in PBEsol": {"density, g/cm³": 5.76, "the perfect crystal's density, g/cm³": 6.09, "swelling over the perfect crystal with as many sites, % by volume (unsure by 0.5 points or more)": 10.4, "a guest's mean number of host atoms within 1.25 times its distance from the second nearest": {"Si": 1.9, "Ni": 2.2}, "the largest principal strain of any cell against the perfect crystal, at equal volumes, % (unsure by up to 2 points)": 11.3, "rms move of the atoms from their sites, Å": 0.32, "shortest and typical distance from an atom of the first element to the nearest of the second, Å": {"O–O": [2.55, 3.03], "O–Ni": [1.86, 2.02], "O–Si": [1.64, 1.7], "Ni–Ni": [2.33, 2.52], "Ni–Si": [2.14, 2.24], "Si–Si": [2.4, 2.67]}}, "the first cell": {"vectors, Å": [[0.053, 7.695, -11.111], [-9.915, -7.546, -5.431], [-9.92, 7.498, 5.501]], "atoms, Å": [["O", -2.23, 6.41, -11.73], ["O", -7.21, 6.52, -6.21], ["O", -12.48, 4.78, -10.22], ["O", -10.08, -3.11, -3.47], ["O", -4.69, 2.52, -1.73], ["O", -7.14, 2.77, -6.22], ["O", -9.79, 6.01, 3.55], ["O", -10.08, 4.45, -9.28], ["O", -2.27, 3.14, -0.89], ["O", -2.28, 6.59, -6.34], ["O", -7.06, 10.93, -6.35], ["O", -2.69, 0.73, -4.83], ["O", -14.67, 3.35, -12.97], ["O", -9.72, -4.4, -7.5], ["O", -7.68, 4.43, -10.31], ["O", -7.2, 6.92, -0.79], ["O", -7.12, 2.34, -0.92], ["O", -10.1, 8.95, -8.8], ["O", -15.04, 8.68, -9.01], ["O", -7.76, -3.13, -4.64], ["O", -12.66, 1.06, -4.65], ["O", -12.6, 4.73, 0.68], ["O", -10.16, 12.27, -3.6], ["Si", -14.35, 1.21, -4.82], ["Si", -13.26, 3.02, -2.26], ["Si", -10.74, 2.88, -0.59], ["Si", -11.51, 1.21, -3.28], ["Si", -13.93, 0.9, 0.56], ["Si", -13.39, 10.31, -7.74], ["Si", -10.75, 10.2, -5.96], ["Si", -11.73, 8.64, -8.68], ["Si", -14.21, 4.88, -10.51], ["Si", -13.23, 6.65, -7.63], ["Si", -10.75, 6.64, -6.0], ["Si", -11.6, 4.79, -8.77], ["Si", -13.93, 4.84, -5.05], ["Si", -13.24, 6.55, -2.25], ["Si", -10.64, 6.65, -0.72], ["Si", -11.35, 4.83, -3.33], ["Si", -14.29, 4.73, 0.51], ["Si", -3.58, -1.39, -1.88], ["Si", -10.58, 6.81, 4.9], ["Si", -11.52, 4.44, 2.38], ["Si", -14.0, 8.43, -4.87], ["Si", -3.31, 2.67, -7.78], ["Si", -10.84, 10.33, -0.69], ["Si", -11.45, 8.43, -3.4], ["Si", -9.27, -2.32, -4.82], ["Si", -8.54, -1.01, -2.21], ["Si", -5.82, 6.5, -11.56], ["Si", -6.54, -2.84, -3.32], ["Si", -9.05, 0.85, -10.56], ["Si", -8.33, 2.64, -7.77], ["Si", -5.44, 2.84, -6.24], ["Si", -6.45, 0.8, -8.8], ["Si", -8.94, 1.13, -4.99], ["Si", -8.31, 2.91, -2.08], ["Si", -5.74, 3.31, -0.57], ["Si", -6.42, 0.91, -3.29], ["Si", -8.78, 1.18, 0.44], ["Si", -8.24, 10.41, -7.64], ["Si", -5.6, 10.07, -6.26], ["Si", -6.22, 8.77, -9.1], ["Si", -9.15, 5.31, -10.55], ["Si", -8.41, 6.52, -7.78], ["Si", -5.54, 6.49, -6.03], ["Si", -6.46, 4.78, -9.03], ["Si", -8.91, 4.75, -4.75], ["Si", -8.37, 6.74, -2.14], ["Si", -15.44, -0.69, -6.01], ["Si", -6.42, 4.76, -3.43], ["Si", -8.93, 4.84, 0.54], ["Si", -8.21, 6.82, 3.28], ["Si", -15.86, 6.97, -11.55], ["Si", -6.5, 4.97, 2.2], ["Si", -8.81, 8.5, -4.88], ["Si", -8.31, 10.49, -2.24], ["Si", -15.7, 3.1, -6.07], ["Si", -6.44, 8.64, -3.38], ["Si", -8.97, 8.66, 0.47], ["Si", -17.91, 3.08, -2.21], ["Si", -15.67, 2.86, -0.61], ["Si", -16.44, 1.11, -3.35], ["Si", -8.97, 12.34, -4.94], ["Si", -18.26, 6.6, -7.71], ["Si", -15.73, 6.56, -6.05], ["Si", -16.45, 4.74, -8.82], ["Si", -4.39, 0.87, -4.86], ["Si", -3.1, 2.57, -2.33], ["Si", -10.52, -4.62, -5.92], ["Si", -1.42, 1.07, -3.67], ["Si", -3.99, 8.52, -10.37], ["Si", -12.95, 3.08, -13.15], ["Si", -10.69, 2.77, -11.66], ["Si", -11.64, 1.0, -14.33], ["Si", -4.19, 4.6, -10.42], ["Si", -3.37, 6.56, -7.72], ["Si", -10.5, -0.94, -11.63], ["Si", -1.94, 4.65, -8.94], ["Si", -4.13, 4.73, -4.96], ["Si", -13.31, -0.67, -7.65], ["Si", -10.89, -0.65, -6.0], ["Si", -11.52, -2.52, -8.69], ["Si", -14.0, -2.64, -4.86], ["Si", -13.18, -0.76, -2.14], ["Si", -10.92, -0.75, -0.62], ["Si", -11.76, -2.85, -3.3], ["Si", -14.05, 0.94, -10.41], ["Si", -13.3, 2.92, -7.81], ["Si", -10.69, 2.99, -6.08], ["Si", -11.42, 0.9, -8.74], ["Si", -18.74, 0.81, 0.47], ["Si", -8.33, 2.76, -13.15], ["Si", -5.87, 2.69, -11.55], ["Si", -16.73, 8.41, -8.79], ["Si", -9.03, -2.77, -10.44], ["Si", -8.38, -0.87, -7.83], ["Si", -5.77, -0.9, -6.01], ["Si", -16.46, 4.86, -3.33], ["Ni", -14.79, 0.94, -1.64], ["Ni", -12.36, 3.26, -4.48], ["Ni", -9.94, 2.86, -3.82], ["Ni", -12.34, 1.21, -1.17], ["Ni", -14.71, 8.37, -7.01], ["Ni", -12.52, 2.63, 1.16], ["Ni", -9.9, 3.12, 1.53], ["Ni", -12.28, 8.47, -6.48], ["Ni", -14.75, 4.83, -7.3], ["Ni", -12.42, 6.93, -9.84], ["Ni", -9.9, 7.16, -9.67], ["Ni", -12.27, 4.75, -6.62], ["Ni", -14.77, 4.75, -1.71], ["Ni", -12.41, 6.62, -4.5], ["Ni", -9.96, 6.64, -3.81], ["Ni", -12.16, 4.81, -1.26], ["Ni", -4.93, 4.55, -12.63], ["Ni", -12.43, 6.45, 1.75], ["Ni", -9.97, 6.79, 1.42], ["Ni", -12.37, 11.78, -6.52], ["Ni", -4.78, 0.87, -7.18], ["Ni", -12.52, 10.23, -4.47], ["Ni", -9.98, 10.09, -3.83], ["Ni", -12.19, 8.35, -1.29], ["Ni", -9.74, 4.79, -12.56], ["Ni", -7.55, -0.63, -4.44], ["Ni", -5.12, -1.04, -3.72], ["Ni", -7.35, 4.81, -12.39], ["Ni", -9.83, 1.1, -7.12], ["Ni", -7.48, 2.41, -9.89], ["Ni", -5.08, 2.81, -9.27], ["Ni", -7.37, 0.65, -6.68], ["Ni", -9.77, 1.03, -1.67], ["Ni", -7.5, 2.83, -4.15], ["Ni", -5.08, 2.86, -4.03], ["Ni", -7.27, 0.41, -1.19], ["Ni", -9.69, 8.4, -6.93], ["Ni", -7.46, 3.04, 1.37], ["Ni", -5.05, 2.93, 1.43], ["Ni", -7.29, 8.41, -7.14], ["Ni", -9.76, 4.86, -6.91], ["Ni", -7.49, 7.12, -9.83], ["Ni", -5.09, 6.57, -9.38], ["Ni", -7.42, 4.6, -7.09], ["Ni", -9.71, 4.76, -1.71], ["Ni", -7.51, 6.69, -4.18], ["Ni", -5.06, 6.68, -3.83], ["Ni", -7.31, 4.83, -1.31], ["Ni", -9.82, 11.84, -7.0], ["Ni", -7.57, 6.73, 1.19], ["Ni", -14.99, -0.79, -3.78], ["Ni", -7.26, 12.82, -6.73], ["Ni", -9.74, 8.55, -1.76], ["Ni", -7.55, 10.46, -4.35], ["Ni", -14.95, 2.95, -9.52], ["Ni", -7.27, 8.95, -1.15], ["Ni", -19.67, 1.01, -1.64], ["Ni", -17.42, 2.98, -4.43], ["Ni", -14.94, 3.11, -3.81], ["Ni", -17.2, 1.22, -1.17], ["Ni", -9.78, 12.18, -1.61], ["Ni", -17.42, 6.52, -9.87], ["Ni", -14.9, 6.6, -9.38], ["Ni", -17.27, 4.82, -6.56], ["Ni", -4.73, 0.45, -1.52], ["Ni", -2.52, 3.32, -4.34], ["Ni", -0.13, 2.91, -4.11], ["Ni", -2.33, 0.57, -1.75], ["Ni", -4.85, 8.17, -7.25], ["Ni", -12.57, -4.79, -4.21], ["Ni", -10.04, -5.26, -3.82], ["Ni", -12.36, 1.24, -12.17], ["Ni", -4.83, 4.74, -7.3], ["Ni", -2.65, 6.63, -9.74], ["Ni", -9.93, -0.45, -15.02], ["Ni", -2.43, 4.39, -6.71], ["Ni", -4.87, 5.13, -1.71], ["Ni", -12.54, -0.77, -9.77], ["Ni", -10.01, -0.95, -9.38], ["Ni", -12.34, -2.36, -6.53], ["Ni", -14.67, 5.42, -12.68], ["Ni", -12.44, -1.04, -4.29], ["Ni", -10.02, -0.41, -3.84], ["Ni", -12.16, 5.05, -12.28], ["Ni", -14.73, 1.2, -7.1], ["Ni", -12.44, 2.48, -9.93], ["Ni", -9.99, 2.48, -9.45], ["Ni", -12.27, 1.17, -6.66], ["Ni", -9.82, 0.91, -12.8], ["Ni", -7.55, -5.01, -4.26], ["Ni", -15.02, 2.97, 1.58], ["Ni", -7.31, 0.9, -12.07], ["Ni", -9.87, -2.37, -6.96], ["Ni", -7.5, -0.92, -10.04], ["Ni", -14.88, 6.56, -3.81], ["Ni", -7.34, -2.51, -6.64]]}, "notes_on_the_results": {"doubts": ["A cell changed its shape by 11%, which a film's surroundings might not allow. So it may no longer have the named structure.", "A relaxation stopped early, with forces of up to 1.32 eV/Å and pressures of up to 1.0 GPa."]}, "run_times": ["relaxations with the learned potential PET-MAD, and not DFT, 5 runs (57 to 215 atoms): 35 to 146 s each on 4 vCPUs (AMD EPYC).", "PBEsol test for moments, in VASP, 4 runs (192 to 215 atoms): 892 to 2,582 s each on 32 vCPUs (AMD EPYC, Intel Xeon).", "PBEsol relaxation, in VASP, 13 runs (192 to 215 atoms): 3,182 to 11,990 s each on 32 vCPUs (AMD EPYC, Intel Xeon).", "r²SCAN single point with optical matrix elements, in VASP, 6 runs (192 to 215 atoms): 1,373 to 4,716 s each on 32 vCPUs (AMD EPYC, Intel Xeon).", "PBEsol single point with optical matrix elements, in VASP, 6 runs (192 to 215 atoms): 1,057 to 3,501 s each on 32 vCPUs (AMD EPYC, Intel Xeon).", "LDA single point with optical matrix elements, in VASP, 6 runs (192 to 215 atoms): 983 to 2,819 s each on 32 vCPUs (AMD EPYC, Intel Xeon)."]}